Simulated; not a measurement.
{"formula": "LuNiSb", "space_group": "F-43m", "property": "Seebeck coefficient against doping and temperature", "of": {"carriers": "electrons"}, "method": {"name": "Boltzmann equation at a constant relaxation time, on HSE06's bands with spin–orbit coupling, as our own script fitted them to its levels and r²SCAN's", "program": "The DFT code and BoltzTraP2 26.3.1", "known_error": "In our tests on 16 doped crystals with gaps under 1 eV in r²SCAN, it missed 66 measured coefficients by 20 μV/K in the median, and nine in ten by under 70."}, "notes": ["BoltzTraP2 interpolated the bands from 179 k-points that symmetry leaves distinct, and misses further points near the edges by about 2 meV.", "In an intermetallic compound of a transition metal, HSE06 can make the gap far too wide.", "The undoped values hang on the gap, and the coefficient above all on the assumption that electrons and holes have the same relaxation time. At 300 K they hold only for a perfect crystal, since a real one's defects can outnumber so few carriers.", "Each mass is that of one parabolic band with as many electrons and the same conductivity or Seebeck coefficient. Those are of the electrons alone, and count the undoped crystal's own among them.", "While one sign of carrier conducts, the coefficient depends on how the relaxation time changes with energy, and not on its length. The second set of values has scattering in proportion to the density of states, which in doped crystals missed measurements by more, nearly always falling short, and sometimes had the wrong sign.", "The highest power factor is sought among the dopings of 10¹⁷ to 10²¹ per cm³ that give the coefficient the carriers' own sign, and leave the Fermi level within 0.5 eV of the gap.", "Doping only moves the Fermi level in the static crystal's bands, which is crude at 10²¹ per cm³. Phonon drag and polarons are left out, and whether the crystal can be so doped or so heated isn't calculated."], "caution": "Some of these results are doubtful; see the notes after them.", "structure": {"cell": {"a": 6.225}, "sites": [["Lu", "4a", 0, 0, 0], ["Ni", "4c", 0.25, 0.25, 0.25], ["Sb", "4b", 0.5, 0.5, 0.5]], "relaxed_in": "r²SCAN", "starting_structure": "a measured one from the Crystallography Open Database"}, "values": {"net_doping_per_cm3": [1e+18, 1e+19, 1e+20, 1e+21], "seebeck_coefficient_microvolt_per_K": {"300 K": [-566, -379, -186, -47], "600 K": [-18, -316, -258, -88], "900 K": [10, -68, -270, -122]}, "seebeck_coefficient_with_scattering_by_density_of_states_microvolt_per_K": {"300 K": [-469, -348, -161, -34], "600 K": [236, -7, -223, -67], "900 K": [170, 144, -156, -95]}, "conductivity_over_relaxation_time_1e18_per_ohm_m_s": {"300 K": [0.058, 0.57, 5.8, 58], "600 K": [0.51, 0.75, 5.8, 58], "900 K": [2.5, 2.5, 6.2, 57]}, "undoped_seebeck_coefficient_microvolt_per_K": {"300 K": 100, "600 K": 35, "900 K": 18}, "undoped_seebeck_coefficient_with_scattering_by_density_of_states_microvolt_per_K": {"300 K": 477, "600 K": 247, "900 K": 172}, "undoped_conductivity_over_relaxation_time_1e18_per_ohm_m_s": {"300 K": 0.01, "600 K": 0.52, "900 K": 2.5}, "undoped_carriers_of_each_sign_per_cm3": {"300 K": 6.3e+16, "600 K": 3.5e+18, "900 K": 1.7e+19}, "fermi_level_above_the_conduction_band_bottom_eV": {"300 K": [-0.11, -0.05, 0.02, 0.2], "600 K": [-0.2, -0.15, -0.02, 0.2], "900 K": [-0.23, -0.2, -0.08, 0.18]}, "conductivity_mass_in_electron_masses": {"300 K": [0.49, 0.49, 0.49, 0.48], "600 K": [0.49, 0.49, 0.49, 0.49], "900 K": [0.49, 0.49, 0.49, 0.49]}, "seebeck_mass_in_electron_masses": {"300 K": [1.9, 1.9, 1.8, 1.6], "600 K": [1.7, 1.7, 1.7, 1.5], "900 K": [1.6, 1.6, 1.6, 1.5]}, "highest_power_factor_over_relaxation_time_1e10_W_per_m_K2_s": {"300 K": 21, "600 K": 52, "900 K": 87}, "doping_at_that_power_factor_per_cm3": {"300 K": 2e+20, "600 K": 4e+20, "900 K": 7e+20}, "seebeck_coefficient_at_that_power_factor_microvolt_per_K": {"300 K": -145, "600 K": -146, "900 K": -146}, "gap_of_these_bands_eV": 0.31}, "ground_state": {"method": "r²SCAN", "program": "dft", "energy_above_hull_meV_per_atom": 0, "magnetic_order": "none"}, "notes_on_the_results": {"notes": ["The bands are r²SCAN's, corrected by a fit to HSE06's own levels at 52 k-points. Near the edges the fit misses a point that is left out of it by about 6 meV, on average.", "The bands have a gap of 0.31 eV, against a gap of 0.30 eV in r²SCAN with spin–orbit coupling.", "Within 0.3 eV of their bottom, the conduction bands have minima at X (3 valleys). Valleys with a barrier of under 15 meV between them count as one.", "The undoped crystal's own electrons and holes change the coefficient by 10 μV/K or more up to 10¹⁸ per cm³ at 300 K, up to 10¹⁹ at 600 K and up to 10²⁰ at 900 K, and the second set's often at heavier doping and lower temperature too. Those values, of which some even have their sign reversed, hang on the gap, and on giving electrons and holes the same relaxation time.", "The remaining notes are on the crystal's structure and ground state.", "Without spin–orbit coupling, a narrow gap in r²SCAN of a compound of Sb, Te, Hg or Tl can be too wide as well as too narrow."]}, "run_times": {"this_property": ["r²SCAN+SOC single point with band energies, 5 runs (3 atoms, 7×7×7 k-mesh): from 10 s (bands at 10 k-points) to 44 s (bands at 91 k-points) on 4 vCPUs (Intel Xeon), summing to 1.8 min.", "Gaussian-process model of a hybrid's correction to the bands, 3 runs: 2 s each on 4 vCPUs (AMD EPYC), summing to 6 s.", "HSE06+SOC single point with band energies, 2 runs (3 atoms, 5×5×5 k-mesh, light settings): 41 s (bands at 23 k-points) and 57 s (bands at 19 k-points) on 16 vCPUs.", "BoltzTraP2, band interpolation and Boltzmann transport (3 atoms, 8 bands, 179 irreducible k-points): 30 s on 4 vCPUs (AMD EPYC).", "BoltzTraP2, band interpolation and search for valleys (3 atoms, 8 bands, 179 irreducible k-points): 47 s on 4 vCPUs (AMD EPYC).", "Together these used 39 vCPU-minutes."]}}